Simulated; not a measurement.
{"formula": "ScRh3O6", "space_group": "Cmmm", "property": "phonon spectrum", "method": {"name": "harmonic phonons by finite displacements in r²SCAN", "program": "Our DFT code for the forces and phonopy 4.13 for the interpolation, with our own scripts for the force constants and sums", "known_error": "In our tests of r²SCAN, 11 of 136 crystals with a measured structure had an imaginary mode, and in 7 crystals whose lowest mode was at 20i to 73i cm⁻¹, VASP's lay within 9 cm⁻¹ of it."}, "notes": ["The force constants are from frozen waves at 6 distinct wavevectors, on a superlattice that is at least 12 Å across.", "In its magnetic state the force constants repeat in a cell 2 times the primitive one, in which modes are counted.", "The electrons are smeared by 0.15 eV, which weakens any anomaly that comes from the Fermi surface.", "The modes are counted in a larger cell than the crystal's primitive one, and each wave holds several of the crystal's own. So Γ, the zone's boundary and a wave that doubles the cell are here the larger cell's, and no frequency counts as the crystal's value at one of those.", "The k-points can move a metal's low modes far: in our tests a denser mesh raised one by half in one metal, and made a large imaginary one real in another.", "The spectrum is that of this magnetic state, and weak moments that the real metal lacks could hide an instability.", "A negative frequency is an imaginary one.", "Wavevectors q are in the reciprocal axes of the conventional cell.", "The remaining notes are on the crystal's structure and ground state.", "Without a U, r²SCAN can turn an insulating oxide or halide with moments into a metal.", "r²SCAN can give a metal moments that are too large, or that the real one lacks, and can choose the wrong order."], "caution": "Some of these results are doubtful; see the notes after them.", "values": {"has_imaginary_modes": true, "most_imaginary_frequency_cm-1": -160, "most_imaginary_at": "Γ, in the larger cell", "highest_frequency_cm-1": 751, "dispersion_in_the_larger_cell_cm-1": {"(ζ, 0, 0)": {"ζ = 0": [-160, -104, -33, 0, 0, 0, 128, 137, 148, 150, 157, 166, 167, 171, 184, 184, 208, 212, 218, 224, 251, 256, 256, 270, 281, 312, 332, 348, 377, 383, 385, 385, 386, 399, 403, 428, 441, 449, 460, 467, 514, 519, 539, 540, 540, 553, 571, 571, 583, 586, 589, 606, 624, 662, 670, 686, 693, 729, 733, 751], "ζ = 1/2*": [-110, -91, 31, 42, 77, 79, 84, 121, 145, 151, 162, 164, 166, 181, 199, 200, 207, 211, 212, 227, 232, 256, 265, 276, 306, 316, 323, 324, 368, 372, 375, 381, 395, 398, 403, 413, 433, 439, 481, 496, 507, 514, 519, 546, 558, 566, 566, 571, 572, 587, 590, 604, 617, 672, 672, 689, 694, 722, 739, 746], "ζ = 1": [-139, -124, -63, 42, 81, 110, 126, 137, 147, 147, 157, 175, 176, 178, 192, 193, 196, 207, 212, 229, 242, 250, 275, 295, 309, 312, 316, 327, 336, 348, 370, 389, 403, 407, 426, 439, 463, 476, 498, 503, 508, 516, 522, 524, 541, 555, 563, 564, 576, 577, 580, 590, 612, 678, 679, 689, 694, 720, 737, 739]}, "(0, ζ, 0)": {"ζ = 0": [-160, -104, -33, 0, 0, 0, 128, 137, 148, 150, 157, 166, 167, 171, 184, 184, 208, 212, 218, 224, 251, 256, 256, 270, 281, 312, 332, 348, 377, 383, 385, 385, 386, 399, 403, 428, 441, 449, 460, 467, 514, 519, 539, 540, 540, 553, 571, 571, 583, 586, 589, 606, 624, 662, 670, 686, 693, 729, 733, 751], "ζ = 1/2*": [-150, -111, -27, 48, 80, 85, 94, 121, 144, 157, 161, 172, 174, 180, 188, 195, 205, 208, 212, 226, 234, 244, 264, 267, 289, 318, 340, 353, 359, 362, 367, 382, 397, 422, 425, 426, 427, 457, 480, 492, 510, 516, 525, 530, 546, 564, 570, 571, 576, 581, 587, 592, 631, 642, 678, 681, 721, 726, 732, 737], "ζ = 1": [-139, -124, -63, 42, 81, 110, 126, 137, 147, 147, 157, 175, 176, 178, 192, 193, 196, 207, 212, 229, 242, 250, 275, 295, 309, 312, 316, 327, 336, 348, 370, 389, 403, 407, 426, 439, 463, 476, 498, 503, 508, 516, 522, 524, 541, 555, 563, 564, 576, 577, 580, 590, 612, 678, 679, 689, 694, 720, 737, 739]}, "(0, 0, ζ)": {"ζ = 0": [-160, -104, -33, 0, 0, 0, 128, 137, 148, 150, 157, 166, 167, 171, 184, 184, 208, 212, 218, 224, 251, 256, 256, 270, 281, 312, 332, 348, 377, 383, 385, 385, 386, 399, 403, 428, 441, 449, 460, 467, 514, 519, 539, 540, 540, 553, 571, 571, 583, 586, 589, 606, 624, 662, 670, 686, 693, 729, 733, 751], "ζ = 1/8*": [-153, -113, 33, 40, 65, 85, 128, 132, 137, 139, 147, 160, 178, 191, 193, 196, 201, 206, 231, 233, 237, 246, 270, 283, 286, 296, 309, 340, 361, 363, 367, 371, 399, 402, 431, 431, 435, 454, 471, 474, 511, 515, 531, 538, 544, 557, 565, 569, 586, 588, 598, 607, 630, 669, 671, 673, 687, 716, 736, 748], "ζ = 1/4": [-134, -133, 81, 81, 86, 87, 113, 123, 126, 133, 175, 175, 184, 186, 188, 189, 223, 224, 224, 225, 249, 252, 257, 257, 302, 302, 329, 329, 336, 336, 347, 350, 402, 402, 432, 432, 458, 459, 494, 494, 496, 496, 529, 530, 554, 554, 563, 563, 589, 590, 607, 607, 649, 650, 676, 678, 690, 690, 742, 742]}}, "density_of_states": {"bin_width_cm-1": 40, "percent_of_modes": [1, 3, 4, 6, 8, 7, 6, 5, 6, 5, 7, 2, 6, 6, 10, 2, 5, 3, 4], "percent_imaginary": 4.2}, "mean_frequency_cm-1": null, "zero_point_energy_meV_per_atom": null, "vibrational_entropy_J_per_K_mol_atoms": null, "isochoric_heat_capacity_J_per_K_mol_atoms": null}, "structure": {"cell": {"a": 7.01, "b": 9.928, "c": 3.179}, "sites": [["Sc", "2a", 0, 0, 0], ["Rh", "2b", 0.5, 0, 0], ["Rh", "4f", 0.25, 0.25, 0.5], ["O", "4j", 0, 0.1436, 0.5], ["O", "8p", 0.2063, 0.3705, 0]], "relaxed_in": "r²SCAN", "starting_structure": "a calculated one from the Alexandria database"}, "ground_state": {"method": "r²SCAN", "program": "our DFT code", "energy_above_hull_meV_per_atom": 47, "magnetic_order": "antiferromagnetic", "kind_of_order_is_decided_in_this_method": false}, "notes_on_the_results": {"notes": ["The imaginary modes weren't calculated again with more k-points, although too few can make one where the bands are steep.", "There are imaginary modes at 6 of the 6 wavevectors that were calculated. The lowest calculated mode is 160i cm⁻¹ at Γ. It has 81% of its kinetic energy on Sc and 17% on O, and moves the atoms mostly along a. Sc moves furthest. So in r²SCAN the crystal would distort at 0 K, but that functional can invent such a mode in a magnetic metal. In our test it gave a stable ferromagnet (hcp Co) a mode of about 250i cm⁻¹ in two codes, where PBEsol has a real one at 266 cm⁻¹.", "At Γ the optical modes are at 160i, 104i, 33i, 128, 137, 148, 150, 157, 166, 167, 171, 184, 184, 208, 212, 218, 224, 251, 256, 256, 270, 281, 312, 332, 348, 377, 383, 385, 385, 386, 399, 403, 428, 441, 449, 460, 467, 514, 519, 539, 540, 540, 553, 571, 571, 583, 586, 589, 606, 624, 662, 670, 686, 693, 729, 733 and 751 cm⁻¹.", "On the zone's boundary, where a wave doubles the cell, the lowest mode at each point is 139i cm⁻¹ at q = (0, 1, 0), 134i cm⁻¹ at q = (0, 0, 1/4), 125i cm⁻¹ at q = (0, 1, 1/4), 118i cm⁻¹ at q = (1/2, 1/2, 0) and 74i cm⁻¹ at q = (1/2, 1/2, 1/4).", "The sums over the modes don't count as values, since they need every mode to be real. With every imaginary mode, which is 4.2% of all, taken as a real one of the same size, the sums over the zone give a mean frequency of 374 cm⁻¹, a zero-point energy of 69.5 meV per atom, and at 298 K an entropy of 18.9 and a heat capacity of 18.6 J/(K·mol of atoms).", "It's calculated as a metal, without LO–TO splitting, so if the real crystal has a gap, the top of each band of modes may be too low.", "The forces are those of its calculated antiferromagnetic order at 0 K.", "The dispersion's lines are in the reciprocal axes of the conventional cell, and run from Γ up to the wave that doubles the cell in which modes are counted, so each point also has the modes that are folded onto it. A point with * is interpolated, which is least sure for the lowest branches, and can make a real mode imaginary.", "The remaining notes are on the crystal's structure and ground state.", "The magnetic order is undecided, since the lowest states are too close to rank with confidence.", "The ground state leaves out spin–orbit coupling, which is strong on Rh, and can change or remove the moments, and with them the order and any gap."]}, "run_times": {"this_property": ["Our DFT code, r²SCAN single point, 85 runs (spin-polarised): from 81 s (40 atoms, 108 k-points) to 12 min (80 atoms, 54 k-points) on 16 vCPUs (Intel Xeon), summing to 7.5 h.", "phonopy, phonon spectrum and thermal properties from given force constants (20 atoms): 2 s on 4 vCPUs (AMD EPYC).", "phonopy, phonon density of states from given force constants (20 atoms): 1 s on 4 vCPUs (AMD EPYC).", "phonopy, phonon dispersion from given force constants (20 atoms): 1 s on 4 vCPUs (AMD EPYC).", "Together these used 120 vCPU-hours."]}}